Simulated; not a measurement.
{"material": "amorphous Mg₀.₅Ta₀.₅O₁.₂₇N₀.₃₂ on 4H-SiC", "family": "amorphous insulators on GaN and silicon carbide", "design": {"channel": "4H-SiC", "host": "Mg", "guest": "Ta", "share": 0.5, "nitrogen": 0.2}, "what": "one periodic stack of amorphous Mg₀.₅Ta₀.₅O₁.₂₇N₀.₃₂ and 4H-SiC(0001), with two interfaces", "formula": "Mg20Ta20C120H24N14O61Si120", "method": "Quenched from the melt with the learned potential PET-MAD, and partly relaxed in r²SCAN with the channel's inner planes held. The barriers use this stack's line-up, HSE06 edges for the channel, and dielectric-dependent PBE0 edges for the vibrating glass. The channel is two mirrored halves, whose backs are capped with hydrogen and face each other across a gap.", "check_against_measurements": {"summary": "Barriers for holes were compared with 18 photoemission values from three groups, mostly of simple oxides on GaN. A change of insulator within one group's values was 0.63 eV off, against 1.03 eV for predicting no change, but among the metal oxides alone it was hardly better than predicting no change. Barriers for electrons failed the same check (1.6 eV off, no better than no change), and oxynitrides, the interface's own dipole and the other properties are unchecked.", "properties": {"barrier for holes": {"bar": "missed, with an error in a change of 0.63 eV, where 0.5 was allowed and predicting no change gives 1.03", "least_change_taken_as_resolved": "0.65 eV"}}, "failed": {"barrier for electrons": "an error in a change of 1.63 eV, against a bar of 0.50 and 1.60 for predicting no change"}}, "known_limit": "Against 12 measured cases on GaN and SiC, ten of this method's conduction edges were within about 0.8 eV, as often high as low. MgO's was about 3 eV too low, and that of an oxide of Al and Ti 1.5 eV too high. So a change in the barrier for electrons between insulators was no better than predicting none.", "caveats": ["By our own rule, a cell is partly crystallised if its cations' strongest Bragg peak is over half a perfect crystal's. Glassy ones have 0.15 to 0.4 of it, and some lie between.", "The hybrid's gaps of these glasses can miss those of real films by about 2 eV either way. Silica's is 9.9 eV against a measured 8.9 (Afanas'ev and Stesmans, 2000), and MgO's barriers on GaN are 2.3 eV for holes and 0.1 for electrons, against a measured 1.2 and 2.8 (Supardan and colleagues, 2019)."], "why_null": "On GaN, this method put the conduction edge about 3 eV too low for MgO, and 1.5 eV too high for an oxide of Al and Ti, so it gives no barrier for electrons for insulators like those.", "quench_ps": 13.8, "partly_crystallised": false, "strongest_bragg_peak_of_the_cations": 0.322, "barriers_ev": {"electrons": null, "holes": 1.375}, "r2scan_gap_at_one_k_point_ev": 2.07, "largest_force_left_ev_angstrom": 0.113, "structure_from_learned_potential": {"lattice_angstrom": [[9.228, 5.328, 0.0], [-9.228, 5.328, 0.0], [0.0, 0.0, 45.503]], "sites_fractional": [["Si", 0.0052, 0.5025, 0.6033], ["Si", 0.1675, 0.8323, 0.6014], ["Si", 0.9975, 0.995, 0.6014], ["Si", 0.1659, 0.336, 0.6037], ["Si", 0.3353, 0.6674, 0.6053], ["Si", 0.3338, 0.1675, 0.5944], ["Si", 0.5014, 0.5018, 0.6034], ["Si", 0.6662, 0.8335, 0.604], ["Si", 0.4988, 0.0068, 0.6051], ["Si", 0.6721, 0.3359, 0.6023], ["Si", 0.8381, 0.6682, 0.6027], ["Si", 0.8338, 0.1677, 0.6022], ["C", 0.1709, 0.6676, 0.5886], ["C", 0.3334, 0.0005, 0.5879], ["C", 0.166, 0.1678, 0.589], ["C", 0.3345, 0.5006, 0.5896], ["C", 0.4996, 0.8372, 0.5909], ["C", 0.5029, 0.335, 0.5891], ["C", 0.6687, 0.667, 0.589], ["C", 0.8325, 0.9996, 0.5885], ["C", 0.6664, 0.168, 0.5886], ["C", 0.8364, 0.5015, 0.5888], ["C", 0.0013, 0.8322, 0.5876], ["C", 0.0011, 0.3344, 0.5885], ["Si", 0.1676, 0.6663, 0.5473], ["Si", 0.3337, 0.9992, 0.5461], ["Si", 0.1658, 0.1671, 0.5463], ["Si", 0.3334, 0.501, 0.5477], ["Si", 0.4998, 0.8341, 0.5483], ["Si", 0.5013, 0.3345, 0.5463], ["Si", 0.667, 0.6672, 0.5475], ["Si", 0.8323, 0.9993, 0.5472], ["Si", 0.6668, 0.1666, 0.5472], ["Si", 0.8343, 0.5003, 0.5472], ["Si", 0.9993, 0.8322, 0.5466], ["Si", 0.0002, 0.334, 0.5472], ["C", 0.1667, 0.5, 0.5332], ["C", 0.3333, 0.8333, 0.5332], ["C", 0.1667, 1.0, 0.5332], ["C", 0.3333, 0.3333, 0.5332], ["C", 0.5, 0.6667, 0.5332], ["C", 0.5, 0.1667, 0.5332], ["C", 0.6667, 0.5, 0.5332], ["C", 0.8333, 0.8333, 0.5332], ["C", 0.6667, 1.0, 0.5332], ["C", 0.8333, 0.3333, 0.5332], ["C", 0.0, 0.6667, 0.5332], ["C", 0.0, 0.1667, 0.5332], ["Si", 0.1667, 0.5, 0.4916], ["Si", 0.3333, 0.8333, 0.4916], ["Si", 0.1667, 1.0, 0.4916], ["Si", 0.3333, 0.3333, 0.4916], ["Si", 0.5, 0.6667, 0.4916], ["Si", 0.5, 0.1667, 0.4916], ["Si", 0.6667, 0.5, 0.4916], ["Si", 0.8333, 0.8333, 0.4916], ["Si", 0.6667, 1.0, 0.4916], ["Si", 0.8333, 0.3333, 0.4916], ["Si", 0.0, 0.6667, 0.4916], ["Si", 0.0, 0.1667, 0.4916], ["C", 0.1667, 0.6667, 0.4777], ["C", 0.3333, 0.0, 0.4777], ["C", 0.1667, 0.1667, 0.4777], ["C", 0.3333, 0.5, 0.4777], ["C", 0.5, 0.8333, 0.4777], ["C", 0.5, 0.3333, 0.4777], ["C", 0.6667, 0.6667, 0.4777], ["C", 0.8333, 0.0, 0.4777], ["C", 0.6667, 0.1667, 0.4777], ["C", 0.8333, 0.5, 0.4777], ["C", 0.0, 0.8333, 0.4777], ["C", 0.0, 0.3333, 0.4777], ["Si", 0.1667, 0.6667, 0.4362], ["Si", 0.3333, 0.0, 0.4362], ["Si", 0.1667, 0.1667, 0.4362], ["Si", 0.3333, 0.5, 0.4362], ["Si", 0.5, 0.8333, 0.4362], ["Si", 0.5, 0.3333, 0.4362], ["Si", 0.6667, 0.6667, 0.4362], ["Si", 0.8333, 0.0, 0.4362], ["Si", 0.6667, 0.1667, 0.4362], ["Si", 0.8333, 0.5, 0.4362], ["Si", 0.0, 0.8333, 0.4362], ["Si", 0.0, 0.3333, 0.4362], ["C", 1.0, 0.5, 0.4225], ["C", 0.1667, 0.8333, 0.4225], ["C", 0.0, 0.0, 0.4225], ["C", 0.1667, 0.3333, 0.4225], ["C", 0.3333, 0.6667, 0.4225], ["C", 0.3333, 0.1667, 0.4225], ["C", 0.5, 0.5, 0.4225], ["C", 0.6667, 0.8333, 0.4225], ["C", 0.5, 1.0, 0.4225], ["C", 0.6667, 0.3333, 0.4225], ["C", 0.8333, 0.6667, 0.4225], ["C", 0.8333, 0.1667, 0.4225], ["Si", 1.0, 0.5, 0.3809], ["Si", 0.1667, 0.8333, 0.3809], ["Si", 0.0, 0.0, 0.3809], ["Si", 0.1667, 0.3333, 0.3809], ["Si", 0.3333, 0.6667, 0.3809], ["Si", 0.3333, 0.1667, 0.3809], ["Si", 0.5, 0.5, 0.3809], ["Si", 0.6667, 0.8333, 0.3809], ["Si", 0.5, 1.0, 0.3809], ["Si", 0.6667, 0.3333, 0.3809], ["Si", 0.8333, 0.6667, 0.3809], ["Si", 0.8333, 0.1667, 0.3809], ["C", 0.1667, 0.6667, 0.3671], ["C", 0.3333, 0.0, 0.3671], ["C", 0.1667, 0.1667, 0.3671], ["C", 0.3333, 0.5, 0.3671], ["C", 0.5, 0.8333, 0.3671], ["C", 0.5, 0.3333, 0.3671], ["C", 0.6667, 0.6667, 0.3671], ["C", 0.8333, 0.0, 0.3671], ["C", 0.6667, 0.1667, 0.3671], ["C", 0.8333, 0.5, 0.3671], ["C", 0.0, 0.8333, 0.3671], ["C", 0.0, 0.3333, 0.3671], ["H", 0.1667, 0.6667, 0.3435], ["H", 0.3333, 0.0, 0.3435], ["H", 0.1667, 0.1667, 0.3435], ["H", 0.3333, 0.5, 0.3435], ["H", 0.5, 0.8333, 0.3435], ["H", 0.5, 0.3333, 0.3435], ["H", 0.6667, 0.6667, 0.3435], ["H", 0.8333, 0.0, 0.3435], ["H", 0.6667, 0.1667, 0.3435], ["H", 0.8333, 0.5, 0.3435], ["H", 0.0, 0.8333, 0.3435], ["H", 0.0, 0.3333, 0.3435], ["Si", 0.9989, 0.5041, 0.0009], ["Si", 0.1685, 0.8396, 0.9997], ["Si", 0.0025, 0.0051, 0.9993], ["Si", 0.168, 0.3425, 0.0007], ["Si", 0.3329, 0.6699, 0.0], ["Si", 0.3361, 0.1729, 0.0011], ["Si", 0.5012, 0.5055, 0.0003], ["Si", 0.667, 0.8402, 0.9988], ["Si", 0.5023, 0.0069, 0.0], ["Si", 0.668, 0.3394, 0.0001], ["Si", 0.8343, 0.6733, 0.0003], ["Si", 0.8312, 0.1706, 0.9991], ["C", 0.1663, 0.6706, 0.0137], ["C", 0.3352, 0.005, 0.0137], ["C", 0.1688, 0.1735, 0.0133], ["C", 0.3349, 0.5058, 0.0145], ["C", 0.4994, 0.8381, 0.0131], ["C", 0.5018, 0.338, 0.0143], ["C", 0.6674, 0.673, 0.0136], ["C", 0.835, 0.0058, 0.0131], ["C", 0.6671, 0.1714, 0.014], ["C", 0.8336, 0.5049, 0.014], ["C", 0.0022, 0.8382, 0.014], ["C", 0.9982, 0.3364, 0.0135], ["Si", 0.1664, 0.6673, 0.0553], ["Si", 0.3337, 0.0007, 0.0554], ["Si", 0.167, 0.1678, 0.0552], ["Si", 0.3338, 0.5012, 0.0556], ["Si", 0.5, 0.8341, 0.055], ["Si", 0.5004, 0.334, 0.0555], ["Si", 0.6669, 0.6682, 0.0551], ["Si", 0.8335, 0.0009, 0.0548], ["Si", 0.6667, 0.1672, 0.0553], ["Si", 0.8333, 0.5008, 0.0554], ["Si", 0.0003, 0.834, 0.0552], ["Si", 0.9993, 0.3334, 0.0553], ["C", 0.1667, 0.5, 0.069], ["C", 0.3333, 0.8333, 0.069], ["C", 0.1667, 1.0, 0.069], ["C", 0.3333, 0.3333, 0.069], ["C", 0.5, 0.6667, 0.069], ["C", 0.5, 0.1667, 0.069], ["C", 0.6667, 0.5, 0.069], ["C", 0.8333, 0.8333, 0.069], ["C", 0.6667, 1.0, 0.069], ["C", 0.8333, 0.3333, 0.069], ["C", 0.0, 0.6667, 0.069], ["C", 0.0, 0.1667, 0.069], ["Si", 0.1667, 0.5, 0.1107], ["Si", 0.3333, 0.8333, 0.1107], ["Si", 0.1667, 1.0, 0.1107], ["Si", 0.3333, 0.3333, 0.1107], ["Si", 0.5, 0.6667, 0.1107], ["Si", 0.5, 0.1667, 0.1107], ["Si", 0.6667, 0.5, 0.1107], ["Si", 0.8333, 0.8333, 0.1107], ["Si", 0.6667, 1.0, 0.1107], ["Si", 0.8333, 0.3333, 0.1107], ["Si", 0.0, 0.6667, 0.1107], ["Si", 0.0, 0.1667, 0.1107], ["C", 0.1667, 0.6667, 0.1245], ["C", 0.3333, 0.0, 0.1245], ["C", 0.1667, 0.1667, 0.1245], ["C", 0.3333, 0.5, 0.1245], ["C", 0.5, 0.8333, 0.1245], ["C", 0.5, 0.3333, 0.1245], ["C", 0.6667, 0.6667, 0.1245], ["C", 0.8333, 0.0, 0.1245], ["C", 0.6667, 0.1667, 0.1245], ["C", 0.8333, 0.5, 0.1245], ["C", 0.0, 0.8333, 0.1245], ["C", 0.0, 0.3333, 0.1245], ["Si", 0.1667, 0.6667, 0.166], ["Si", 0.3333, 0.0, 0.166], ["Si", 0.1667, 0.1667, 0.166], ["Si", 0.3333, 0.5, 0.166], ["Si", 0.5, 0.8333, 0.166], ["Si", 0.5, 0.3333, 0.166], ["Si", 0.6667, 0.6667, 0.166], ["Si", 0.8333, 0.0, 0.166], ["Si", 0.6667, 0.1667, 0.166], ["Si", 0.8333, 0.5, 0.166], ["Si", 0.0, 0.8333, 0.166], ["Si", 0.0, 0.3333, 0.166], ["C", 1.0, 0.5, 0.1797], ["C", 0.1667, 0.8333, 0.1797], ["C", 0.0, 0.0, 0.1797], ["C", 0.1667, 0.3333, 0.1797], ["C", 0.3333, 0.6667, 0.1797], ["C", 0.3333, 0.1667, 0.1797], ["C", 0.5, 0.5, 0.1797], ["C", 0.6667, 0.8333, 0.1797], ["C", 0.5, 1.0, 0.1797], ["C", 0.6667, 0.3333, 0.1797], ["C", 0.8333, 0.6667, 0.1797], ["C", 0.8333, 0.1667, 0.1797], ["Si", 1.0, 0.5, 0.2213], ["Si", 0.1667, 0.8333, 0.2213], ["Si", 0.0, 0.0, 0.2213], ["Si", 0.1667, 0.3333, 0.2213], ["Si", 0.3333, 0.6667, 0.2213], ["Si", 0.3333, 0.1667, 0.2213], ["Si", 0.5, 0.5, 0.2213], ["Si", 0.6667, 0.8333, 0.2213], ["Si", 0.5, 1.0, 0.2213], ["Si", 0.6667, 0.3333, 0.2213], ["Si", 0.8333, 0.6667, 0.2213], ["Si", 0.8333, 0.1667, 0.2213], ["C", 0.1667, 0.6667, 0.2352], ["C", 0.3333, 0.0, 0.2352], ["C", 0.1667, 0.1667, 0.2352], ["C", 0.3333, 0.5, 0.2352], ["C", 0.5, 0.8333, 0.2352], ["C", 0.5, 0.3333, 0.2352], ["C", 0.6667, 0.6667, 0.2352], ["C", 0.8333, 0.0, 0.2352], ["C", 0.6667, 0.1667, 0.2352], ["C", 0.8333, 0.5, 0.2352], ["C", 0.0, 0.8333, 0.2352], ["C", 0.0, 0.3333, 0.2352], ["H", 0.1667, 0.6667, 0.2587], ["H", 0.3333, 0.0, 0.2587], ["H", 0.1667, 0.1667, 0.2587], ["H", 0.3333, 0.5, 0.2587], ["H", 0.5, 0.8333, 0.2587], ["H", 0.5, 0.3333, 0.2587], ["H", 0.6667, 0.6667, 0.2587], ["H", 0.8333, 0.0, 0.2587], ["H", 0.6667, 0.1667, 0.2587], ["H", 0.8333, 0.5, 0.2587], ["H", 0.0, 0.8333, 0.2587], ["H", 0.0, 0.3333, 0.2587], ["O", 0.4851, 0.341, 0.9158], ["Ta", 0.1676, 0.9718, 0.8469], ["Mg", 0.1693, 0.4948, 0.6637], ["O", 0.1731, 0.1965, 0.9146], ["Ta", 0.7559, 0.6761, 0.7292], ["O", 0.2529, 0.5851, 0.8215], ["O", 0.3434, 0.1768, 0.964], ["O", 0.9415, 0.0125, 0.6897], ["O", 0.5068, 0.0599, 0.7378], ["O", 0.7577, 0.0225, 0.8176], ["N", 0.6702, 0.8632, 0.9615], ["O", 0.1108, 0.8568, 0.6901], ["O", 0.88, 0.4128, 0.8294], ["O", 0.3242, 0.1521, 0.8614], ["O", 0.176, 0.8398, 0.6366], ["Ta", 0.4226, 0.0183, 0.7756], ["O", 0.4769, 0.4044, 0.7359], ["N", 0.2721, 0.1526, 0.6901], ["Mg", 0.3275, 0.3461, 0.943], ["O", 0.5899, 0.6766, 0.807], ["O", 0.6553, 0.0092, 0.6885], ["N", 0.848, 0.5245, 0.9129], ["O", 0.3784, 0.158, 0.7932], ["Ta", 0.7127, 0.6267, 0.8264], ["Mg", 0.5171, 0.5081, 0.7744], ["N", 0.7213, 0.2846, 0.6995], ["N", 0.9143, 0.2558, 0.7281], ["Ta", 0.2397, 0.412, 0.8269], ["Mg", 0.9972, 0.1514, 0.657], ["Mg", 0.8302, 0.8341, 0.6613], ["O", 0.9351, 0.8445, 0.7358], ["O", 0.413, 0.4284, 0.8442], ["Mg", 0.0345, 0.6838, 0.6618], ["O", 0.846, 0.0321, 0.9145], ["O", 0.7157, 0.6982, 0.9109], ["Ta", 0.1913, 0.5162, 0.9335], ["O", 0.1778, 0.8468, 0.9638], ["Mg", 0.3408, 0.3344, 0.8831], ["O", 0.3509, 0.0276, 0.916], ["Ta", 0.9155, 0.2431, 0.7714], ["O", 0.3207, 0.6672, 0.9639], ["Mg", 0.016, 0.6911, 0.9401], ["O", 0.1777, 0.6705, 0.9184], ["O", 0.8144, 0.1765, 0.9629], ["Ta", 0.8989, 0.4311, 0.7217], ["Mg", 0.9074, 0.989, 0.8318], ["O", 0.6285, 0.4329, 0.8019], ["Ta", 0.6744, 0.17, 0.6602], ["O", 0.034, 0.7895, 0.8636], ["Ta", 0.0814, 0.9949, 0.7097], ["O", 0.8348, 0.6754, 0.9645], ["O", 0.6635, 0.8182, 0.6396], ["Ta", 0.6756, 0.0007, 0.9352], ["O", 0.1529, 0.3363, 0.8646], ["O", 0.1515, 0.3275, 0.6393], ["O", 0.1778, 0.3666, 0.9651], ["O", 0.0372, 0.5482, 0.6948], ["Mg", 0.4449, 0.0057, 0.8757], ["O", 0.0305, 0.0446, 0.8672], ["O", 0.6677, 0.1964, 0.9158], ["O", 0.5061, 0.0165, 0.963], ["Ta", 0.8533, 0.692, 0.8863], ["Mg", 0.3409, 0.8466, 0.9369], ["O", 0.9927, 0.9894, 0.6366], ["Mg", 0.2913, 0.9942, 0.6642], ["O", 0.9947, 0.5034, 0.9639], ["O", 0.6298, 0.7013, 0.753], ["O", 0.754, 0.0293, 0.7563], ["O", 0.3205, 0.487, 0.9132], ["Mg", 0.6418, 0.8618, 0.7849], ["N", 0.8282, 0.1704, 0.6399], ["Ta", 0.3083, 0.3139, 0.7146], ["O", 0.3278, 0.3739, 0.7913], ["Mg", 0.6762, 0.5069, 0.6598], ["O", 0.5166, 0.9111, 0.909], ["N", 0.6688, 0.3403, 0.962], ["N", 0.4891, 0.0408, 0.6421], ["O", 0.679, 0.3438, 0.639], ["Ta", 0.5017, 0.1964, 0.9353], ["Mg", 0.6586, 0.5338, 0.9385], ["Ta", 0.0124, 0.177, 0.8909], ["O", 0.2426, 0.8672, 0.7747], ["O", 0.0215, 0.5172, 0.6386], ["Mg", 0.2834, 0.7701, 0.8107], ["O", 0.0101, 0.003, 0.9641], ["Mg", 0.1563, 0.0107, 0.9347], ["O", 0.29, 0.4567, 0.6939], ["Ta", 0.6963, 0.1067, 0.7232], ["O", 0.4972, 0.4973, 0.965], ["N", 0.155, 0.1579, 0.7429], ["Ta", 0.7604, 0.1932, 0.8324], ["Ta", 0.833, 0.4582, 0.7925], ["O", 0.8512, 0.6701, 0.6393], ["O", 0.5104, 0.4972, 0.639], ["O", 0.7997, 0.7922, 0.8515], ["Ta", 0.837, 0.3699, 0.9332], ["O", 0.7136, 0.5259, 0.8612], ["N", 0.6953, 0.6597, 0.69], ["Ta", 0.1889, 0.1676, 0.7846], ["O", 0.339, 0.6528, 0.6414], ["O", 0.5853, 0.1603, 0.8474], ["Mg", 0.8452, 0.8531, 0.9399], ["O", 0.302, 0.9041, 0.8422], ["O", 0.4865, 0.9078, 0.7951], ["Mg", 0.5056, 0.6509, 0.6631], ["O", 0.8663, 0.1896, 0.8657], ["N", 0.7373, 0.2361, 0.7882], ["O", 0.8746, 0.6574, 0.8036], ["N", 0.9766, 0.4539, 0.7663], ["O", 0.7948, 0.5229, 0.7425], ["N", 0.0922, 0.0007, 0.8109], ["Mg", 0.4838, 0.2806, 0.831], ["O", 0.994, 0.8341, 0.9166], ["O", 0.0054, 0.3527, 0.9174], ["N", 0.0604, 0.2467, 0.8005]]}, "structure_after_r2scan": {"lattice_angstrom": [[9.228, 5.328, 0.0], [-9.228, 5.328, 0.0], [0.0, 0.0, 45.503]], "sites_fractional": [["Si", 0.0042, 0.5007, 0.6026], ["Si", 0.1662, 0.8307, 0.6018], ["Si", 0.9989, 0.9962, 0.6016], ["Si", 0.1666, 0.3342, 0.602], ["Si", 0.3336, 0.6643, 0.6051], ["Si", 0.3335, 0.1662, 0.5946], ["Si", 0.5001, 0.5007, 0.6026], ["Si", 0.668, 0.8343, 0.6024], ["Si", 0.4985, 0.0033, 0.6048], ["Si", 0.6718, 0.3338, 0.6026], ["Si", 0.837, 0.6669, 0.6025], ["Si", 0.8365, 0.1672, 0.6032], ["C", 0.1703, 0.6667, 0.5885], ["C", 0.3329, 0.9989, 0.5881], ["C", 0.1665, 0.1662, 0.5882], ["C", 0.3345, 0.5002, 0.5887], ["C", 0.4987, 0.8346, 0.5905], ["C", 0.5029, 0.3337, 0.5891], ["C", 0.6685, 0.6662, 0.5885], ["C", 0.8343, 0.0004, 0.5882], ["C", 0.6673, 0.1663, 0.5891], ["C", 0.8353, 0.4999, 0.5888], ["C", 0.0009, 0.8319, 0.5879], ["C", 0.0007, 0.3334, 0.5881], ["Si", 0.1675, 0.6662, 0.5474], ["Si", 0.3333, 0.999, 0.5462], ["Si", 0.1659, 0.1665, 0.5461], ["Si", 0.3334, 0.501, 0.5474], ["Si", 0.4994, 0.8336, 0.5481], ["Si", 0.5011, 0.3339, 0.5464], ["Si", 0.6671, 0.6669, 0.5473], ["Si", 0.8329, 0.9998, 0.5472], ["Si", 0.6673, 0.1663, 0.5475], ["Si", 0.834, 0.4999, 0.5473], ["Si", 0.9992, 0.8321, 0.5469], ["Si", 0.9998, 0.3336, 0.5471], ["C", 0.1667, 0.5, 0.5332], ["C", 0.3333, 0.8333, 0.5332], ["C", 0.1667, 1.0, 0.5332], ["C", 0.3333, 0.3333, 0.5332], ["C", 0.5, 0.6667, 0.5332], ["C", 0.5, 0.1667, 0.5332], ["C", 0.6667, 0.5, 0.5332], ["C", 0.8333, 0.8333, 0.5332], ["C", 0.6667, 1.0, 0.5332], ["C", 0.8333, 0.3333, 0.5332], ["C", 0.0, 0.6667, 0.5332], ["C", 0.0, 0.1667, 0.5332], ["Si", 0.1667, 0.5, 0.4916], ["Si", 0.3333, 0.8333, 0.4916], ["Si", 0.1667, 1.0, 0.4916], ["Si", 0.3333, 0.3333, 0.4916], ["Si", 0.5, 0.6667, 0.4916], ["Si", 0.5, 0.1667, 0.4916], ["Si", 0.6667, 0.5, 0.4916], ["Si", 0.8333, 0.8333, 0.4916], ["Si", 0.6667, 1.0, 0.4916], ["Si", 0.8333, 0.3333, 0.4916], ["Si", 0.0, 0.6667, 0.4916], ["Si", 0.0, 0.1667, 0.4916], ["C", 0.1667, 0.6667, 0.4777], ["C", 0.3333, 0.0, 0.4777], ["C", 0.1667, 0.1667, 0.4777], ["C", 0.3333, 0.5, 0.4777], ["C", 0.5, 0.8333, 0.4777], ["C", 0.5, 0.3333, 0.4777], ["C", 0.6667, 0.6667, 0.4777], ["C", 0.8333, 0.0, 0.4777], ["C", 0.6667, 0.1667, 0.4777], ["C", 0.8333, 0.5, 0.4777], ["C", 0.0, 0.8333, 0.4777], ["C", 0.0, 0.3333, 0.4777], ["Si", 0.1667, 0.6667, 0.4362], ["Si", 0.3333, 0.0, 0.4362], ["Si", 0.1667, 0.1667, 0.4362], ["Si", 0.3333, 0.5, 0.4362], ["Si", 0.5, 0.8333, 0.4362], ["Si", 0.5, 0.3333, 0.4362], ["Si", 0.6667, 0.6667, 0.4362], ["Si", 0.8333, 0.0, 0.4362], ["Si", 0.6667, 0.1667, 0.4362], ["Si", 0.8333, 0.5, 0.4362], ["Si", 0.0, 0.8333, 0.4362], ["Si", 0.0, 0.3333, 0.4362], ["C", 1.0, 0.5, 0.4225], ["C", 0.1667, 0.8333, 0.4225], ["C", 0.0, 0.0, 0.4225], ["C", 0.1667, 0.3333, 0.4225], ["C", 0.3333, 0.6667, 0.4225], ["C", 0.3333, 0.1667, 0.4225], ["C", 0.5, 0.5, 0.4225], ["C", 0.6667, 0.8333, 0.4225], ["C", 0.5, 1.0, 0.4225], ["C", 0.6667, 0.3333, 0.4225], ["C", 0.8333, 0.6667, 0.4225], ["C", 0.8333, 0.1667, 0.4225], ["Si", 1.0, 0.5, 0.3809], ["Si", 0.1667, 0.8333, 0.3809], ["Si", 0.0, 0.0, 0.3809], ["Si", 0.1667, 0.3333, 0.3809], ["Si", 0.3333, 0.6667, 0.3809], ["Si", 0.3333, 0.1667, 0.3809], ["Si", 0.5, 0.5, 0.3809], ["Si", 0.6667, 0.8333, 0.3809], ["Si", 0.5, 1.0, 0.3809], ["Si", 0.6667, 0.3333, 0.3809], ["Si", 0.8333, 0.6667, 0.3809], ["Si", 0.8333, 0.1667, 0.3809], ["C", 0.1667, 0.6667, 0.3671], ["C", 0.3333, 0.0, 0.3671], ["C", 0.1667, 0.1667, 0.3671], ["C", 0.3333, 0.5, 0.3671], ["C", 0.5, 0.8333, 0.3671], ["C", 0.5, 0.3333, 0.3671], ["C", 0.6667, 0.6667, 0.3671], ["C", 0.8333, 0.0, 0.3671], ["C", 0.6667, 0.1667, 0.3671], ["C", 0.8333, 0.5, 0.3671], ["C", 0.0, 0.8333, 0.3671], ["C", 0.0, 0.3333, 0.3671], ["H", 0.1667, 0.6667, 0.3435], ["H", 0.3333, 0.0, 0.3435], ["H", 0.1667, 0.1667, 0.3435], ["H", 0.3333, 0.5, 0.3435], ["H", 0.5, 0.8333, 0.3435], ["H", 0.5, 0.3333, 0.3435], ["H", 0.6667, 0.6667, 0.3435], ["H", 0.8333, 0.0, 0.3435], ["H", 0.6667, 0.1667, 0.3435], ["H", 0.8333, 0.5, 0.3435], ["H", 0.0, 0.8333, 0.3435], ["H", 0.0, 0.3333, 0.3435], ["Si", 0.9969, 0.4984, 0.0009], ["Si", 0.1654, 0.8338, 0.9997], ["Si", 0.9998, 0.9992, 0.9991], ["Si", 0.1658, 0.3366, 0.0007], ["Si", 0.3303, 0.6641, 0.0001], ["Si", 0.3336, 0.1669, 0.001], ["Si", 0.4978, 0.4992, 0.0002], ["Si", 0.6647, 0.8337, 0.9994], ["Si", 0.4998, 0.001, 0.0004], ["Si", 0.6648, 0.3329, 1.0], ["Si", 0.8323, 0.6673, 0.0004], ["Si", 0.8288, 0.1644, 0.9995], ["C", 0.1642, 0.6658, 0.0135], ["C", 0.3326, 0.9997, 0.0136], ["C", 0.1665, 0.1681, 0.013], ["C", 0.3326, 0.5008, 0.0144], ["C", 0.4969, 0.8327, 0.0132], ["C", 0.4992, 0.3328, 0.0142], ["C", 0.665, 0.667, 0.0135], ["C", 0.8333, 0.0006, 0.0132], ["C", 0.665, 0.1663, 0.014], ["C", 0.8317, 0.4995, 0.0138], ["C", 0.9999, 0.8334, 0.014], ["C", 0.9965, 0.3315, 0.0134], ["Si", 0.1659, 0.6664, 0.0552], ["Si", 0.3332, 0.9998, 0.0553], ["Si", 0.1666, 0.1669, 0.055], ["Si", 0.3335, 0.5004, 0.0555], ["Si", 0.4994, 0.8331, 0.0551], ["Si", 0.5, 0.3331, 0.0554], ["Si", 0.6664, 0.6669, 0.0551], ["Si", 0.8334, 0.0001, 0.0549], ["Si", 0.6663, 0.1665, 0.0553], ["Si", 0.8329, 0.4998, 0.0553], ["Si", 0.9999, 0.8332, 0.0552], ["Si", 0.999, 0.3325, 0.0552], ["C", 0.1667, 0.5, 0.069], ["C", 0.3333, 0.8333, 0.069], ["C", 0.1667, 1.0, 0.069], ["C", 0.3333, 0.3333, 0.069], ["C", 0.5, 0.6667, 0.069], ["C", 0.5, 0.1667, 0.069], ["C", 0.6667, 0.5, 0.069], ["C", 0.8333, 0.8333, 0.069], ["C", 0.6667, 1.0, 0.069], ["C", 0.8333, 0.3333, 0.069], ["C", 0.0, 0.6667, 0.069], ["C", 0.0, 0.1667, 0.069], ["Si", 0.1667, 0.5, 0.1107], ["Si", 0.3333, 0.8333, 0.1107], ["Si", 0.1667, 1.0, 0.1107], ["Si", 0.3333, 0.3333, 0.1107], ["Si", 0.5, 0.6667, 0.1107], ["Si", 0.5, 0.1667, 0.1107], ["Si", 0.6667, 0.5, 0.1107], ["Si", 0.8333, 0.8333, 0.1107], ["Si", 0.6667, 1.0, 0.1107], ["Si", 0.8333, 0.3333, 0.1107], ["Si", 0.0, 0.6667, 0.1107], ["Si", 0.0, 0.1667, 0.1107], ["C", 0.1667, 0.6667, 0.1245], ["C", 0.3333, 0.0, 0.1245], ["C", 0.1667, 0.1667, 0.1245], ["C", 0.3333, 0.5, 0.1245], ["C", 0.5, 0.8333, 0.1245], ["C", 0.5, 0.3333, 0.1245], ["C", 0.6667, 0.6667, 0.1245], ["C", 0.8333, 0.0, 0.1245], ["C", 0.6667, 0.1667, 0.1245], ["C", 0.8333, 0.5, 0.1245], ["C", 0.0, 0.8333, 0.1245], ["C", 0.0, 0.3333, 0.1245], ["Si", 0.1667, 0.6667, 0.166], ["Si", 0.3333, 0.0, 0.166], ["Si", 0.1667, 0.1667, 0.166], ["Si", 0.3333, 0.5, 0.166], ["Si", 0.5, 0.8333, 0.166], ["Si", 0.5, 0.3333, 0.166], ["Si", 0.6667, 0.6667, 0.166], ["Si", 0.8333, 0.0, 0.166], ["Si", 0.6667, 0.1667, 0.166], ["Si", 0.8333, 0.5, 0.166], ["Si", 0.0, 0.8333, 0.166], ["Si", 0.0, 0.3333, 0.166], ["C", 1.0, 0.5, 0.1797], ["C", 0.1667, 0.8333, 0.1797], ["C", 0.0, 0.0, 0.1797], ["C", 0.1667, 0.3333, 0.1797], ["C", 0.3333, 0.6667, 0.1797], ["C", 0.3333, 0.1667, 0.1797], ["C", 0.5, 0.5, 0.1797], ["C", 0.6667, 0.8333, 0.1797], ["C", 0.5, 1.0, 0.1797], ["C", 0.6667, 0.3333, 0.1797], ["C", 0.8333, 0.6667, 0.1797], ["C", 0.8333, 0.1667, 0.1797], ["Si", 1.0, 0.5, 0.2213], ["Si", 0.1667, 0.8333, 0.2213], ["Si", 0.0, 0.0, 0.2213], ["Si", 0.1667, 0.3333, 0.2213], ["Si", 0.3333, 0.6667, 0.2213], ["Si", 0.3333, 0.1667, 0.2213], ["Si", 0.5, 0.5, 0.2213], ["Si", 0.6667, 0.8333, 0.2213], ["Si", 0.5, 1.0, 0.2213], ["Si", 0.6667, 0.3333, 0.2213], ["Si", 0.8333, 0.6667, 0.2213], ["Si", 0.8333, 0.1667, 0.2213], ["C", 0.1667, 0.6667, 0.2352], ["C", 0.3333, 0.0, 0.2352], ["C", 0.1667, 0.1667, 0.2352], ["C", 0.3333, 0.5, 0.2352], ["C", 0.5, 0.8333, 0.2352], ["C", 0.5, 0.3333, 0.2352], ["C", 0.6667, 0.6667, 0.2352], ["C", 0.8333, 0.0, 0.2352], ["C", 0.6667, 0.1667, 0.2352], ["C", 0.8333, 0.5, 0.2352], ["C", 0.0, 0.8333, 0.2352], ["C", 0.0, 0.3333, 0.2352], ["H", 0.1667, 0.6667, 0.2587], ["H", 0.3333, 0.0, 0.2587], ["H", 0.1667, 0.1667, 0.2587], ["H", 0.3333, 0.5, 0.2587], ["H", 0.5, 0.8333, 0.2587], ["H", 0.5, 0.3333, 0.2587], ["H", 0.6667, 0.6667, 0.2587], ["H", 0.8333, 0.0, 0.2587], ["H", 0.6667, 0.1667, 0.2587], ["H", 0.8333, 0.5, 0.2587], ["H", 0.0, 0.8333, 0.2587], ["H", 0.0, 0.3333, 0.2587], ["O", 0.4776, 0.3246, 0.9153], ["Ta", 0.143, 0.9523, 0.8481], ["Mg", 0.1522, 0.4763, 0.6623], ["O", 0.1677, 0.1807, 0.9139], ["Ta", 0.7233, 0.6572, 0.7274], ["O", 0.2246, 0.5587, 0.8201], ["O", 0.3392, 0.1661, 0.9638], ["O", 0.9407, 0.9957, 0.6906], ["O", 0.4834, 0.0186, 0.736], ["O", 0.741, 0.9927, 0.8189], ["N", 0.6651, 0.8509, 0.9621], ["O", 0.1062, 0.8313, 0.6915], ["O", 0.8567, 0.3802, 0.8336], ["O", 0.3012, 0.1453, 0.8578], ["O", 0.1712, 0.8334, 0.637], ["Ta", 0.3956, 0.9793, 0.7736], ["O", 0.4452, 0.4039, 0.7329], ["N", 0.2593, 0.1249, 0.6915], ["Mg", 0.3226, 0.3332, 0.9428], ["O", 0.5559, 0.6484, 0.8053], ["O", 0.6541, 0.9925, 0.6873], ["N", 0.8415, 0.5079, 0.9132], ["O", 0.3516, 0.1152, 0.7919], ["Ta", 0.6379, 0.572, 0.8315], ["Mg", 0.4913, 0.4909, 0.773], ["N", 0.7007, 0.2581, 0.7002], ["N", 0.8927, 0.2384, 0.7304], ["Ta", 0.2288, 0.3959, 0.8268], ["Mg", 0.0225, 0.1607, 0.6612], ["Mg", 0.8309, 0.8377, 0.6602], ["O", 0.9094, 0.8139, 0.7359], ["O", 0.4189, 0.4457, 0.8457], ["Mg", 0.0244, 0.6713, 0.6616], ["O", 0.8394, 0.0179, 0.9154], ["O", 0.7049, 0.6797, 0.9125], ["Ta", 0.1859, 0.5041, 0.9336], ["O", 0.172, 0.8374, 0.9635], ["Mg", 0.3381, 0.3236, 0.8826], ["O", 0.344, 0.012, 0.9155], ["Ta", 0.8881, 0.2246, 0.7733], ["O", 0.3168, 0.6582, 0.9638], ["Mg", 0.0101, 0.6784, 0.9398], ["O", 0.1744, 0.659, 0.9179], ["O", 0.8099, 0.1654, 0.9631], ["Ta", 0.8744, 0.4137, 0.7231], ["Mg", 0.8695, 0.933, 0.8347], ["O", 0.591, 0.3899, 0.8049], ["Ta", 0.6741, 0.1604, 0.66], ["O", 0.0001, 0.7638, 0.8607], ["Ta", 0.0649, 0.9585, 0.7117], ["O", 0.8322, 0.666, 0.9646], ["O", 0.6698, 0.8264, 0.6378], ["Ta", 0.669, 0.9867, 0.9363], ["O", 0.1461, 0.3136, 0.8636], ["O", 0.1575, 0.3256, 0.6372], ["O", 0.174, 0.3567, 0.9649], ["O", 0.0085, 0.527, 0.6955], ["Mg", 0.4241, 0.9613, 0.878], ["O", 0.0064, 0.017, 0.8682], ["O", 0.6628, 0.1821, 0.9162], ["O", 0.5019, 0.0066, 0.9632], ["Ta", 0.8311, 0.6638, 0.8864], ["Mg", 0.3343, 0.8325, 0.9387], ["O", 0.9975, 0.9953, 0.6369], ["Mg", 0.2898, 0.9774, 0.6661], ["O", 0.9921, 0.4935, 0.9636], ["O", 0.6028, 0.6889, 0.7516], ["O", 0.735, 0.0122, 0.758], ["O", 0.3125, 0.4731, 0.9127], ["Mg", 0.62, 0.8399, 0.7853], ["N", 0.8362, 0.1714, 0.641], ["Ta", 0.2697, 0.2746, 0.7153], ["O", 0.3185, 0.3412, 0.7945], ["Mg", 0.6678, 0.5029, 0.6593], ["O", 0.5092, 0.8906, 0.9103], ["N", 0.6629, 0.3308, 0.9618], ["N", 0.4892, 0.0329, 0.642], ["O", 0.6761, 0.3383, 0.6394], ["Ta", 0.496, 0.1823, 0.935], ["Mg", 0.6546, 0.5177, 0.9403], ["Ta", 0.0032, 0.1604, 0.8918], ["O", 0.2158, 0.8269, 0.7726], ["O", 0.0178, 0.5121, 0.638], ["Mg", 0.255, 0.7466, 0.8122], ["O", 0.0047, 0.9919, 0.9638], ["Mg", 0.1494, 0.9945, 0.935], ["O", 0.1759, 0.3531, 0.6939], ["Ta", 0.6808, 0.0831, 0.7227], ["O", 0.4908, 0.4868, 0.9648], ["N", 0.1388, 0.1193, 0.7445], ["Ta", 0.7376, 0.1581, 0.8347], ["Ta", 0.8011, 0.4324, 0.7991], ["O", 0.846, 0.6668, 0.6391], ["O", 0.5074, 0.4992, 0.6382], ["O", 0.7469, 0.7463, 0.8536], ["Ta", 0.8316, 0.3557, 0.9339], ["O", 0.6862, 0.4899, 0.8652], ["N", 0.6787, 0.6607, 0.6877], ["Ta", 0.1647, 0.1405, 0.7862], ["O", 0.3344, 0.6467, 0.6414], ["O", 0.5603, 0.1169, 0.8503], ["Mg", 0.8397, 0.838, 0.9401], ["O", 0.277, 0.8811, 0.8444], ["O", 0.4598, 0.8788, 0.7962], ["Mg", 0.5171, 0.6676, 0.6598], ["O", 0.857, 0.1682, 0.8666], ["N", 0.7079, 0.2062, 0.7923], ["O", 0.8165, 0.6159, 0.8084], ["N", 0.9334, 0.4336, 0.7687], ["O", 0.7569, 0.4997, 0.7364], ["N", 0.0655, 0.9724, 0.8117], ["Mg", 0.4619, 0.217, 0.8289], ["O", 0.9864, 0.8174, 0.9153], ["O", 0.001, 0.3389, 0.9172], ["N", 0.0488, 0.2354, 0.7992]]}, "definitions": "The barrier for holes is the channel's valence edge less the insulator's, and that for electrons is the insulator's conduction edge less the channel's. By our own rule, the glass's valence edge passes over one filled level for every 20 anions, which in oxides usually puts it 0.2 to 0.7 eV under the highest, and with nitrogen can put it further. Its conduction edge passes over up to as many empty levels that are spread over fewer than ten atoms.", "run_times": ["r²SCAN and HSE06 on the channel's crystal (8 atoms): 8 s on 16 vCPUs (Intel Xeon).", "melt, quench and vibrations of the glass with PET-MAD, 6 runs (109 atoms): 1,885 to 2,444 s each on 4 vCPUs (AMD EPYC).", "r²SCAN relaxation of the glass in the DFT code, 6 runs (109 atoms): 265 to 553 s each on 16 vCPUs (Intel Xeon).", "levels of the glass in the DFT code, once with HSE06 and twice with dielectric-dependent PBE0, 6 runs (109 atoms): 301 to 1,048 s each on 16 vCPUs (Intel Xeon).", "melt and quench of the insulator on the channel with PET-MAD, 10 runs (283 atoms): 1,303 to 3,992 s each on 16 vCPUs (AMD EPYC).", "r²SCAN relaxation of the stack in the DFT code, 10 runs (379 atoms): 223 to 575 s each on 16 vCPUs (Intel Xeon)."]}